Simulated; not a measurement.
{"formula": "Ti6CuGa5", "space_group": "Cmmm", "property": "magnetic moments under pressure", "method": {"name": "r²SCAN, from cells of slightly less and more volume with the shape and atoms relaxed, at 0 K", "program": "dft", "known_error": "In our tests of r²SCAN on three strongly magnetic metals, the net moment's fall with pressure was within 12% of the measured one in two of them, but three times too small in YFe₂, and in 29 crystals whose d ln m/d ln V was 1 or more, another meta-GGA found no magnetic order in half, and typically differed by a factor of two in the rest."}, "caution": "The crystal's structure or ground state is in some doubt; see the notes after the results.", "values": {"log_moment_slope_with_log_volume": 4.25, "hydrostatic_bulk_modulus_GPa": 125}, "structure": {"cell": {"a": 3.952, "b": 11.834, "c": 7.828}, "sites": [["Ti", "4k", 0, 0, 0.2509], ["Ti", "8n", 0, 0.3325, 0.2449], ["Cu", "2b", 0.5, 0, 0], ["Ga", "2c", 0.5, 0, 0.5], ["Ga", "4i", 0, 0.1582, 0], ["Ga", "4j", 0, 0.1673, 0.5]], "relaxed_in": "r²SCAN", "starting_structure": "a calculated one from the Alexandria database"}, "ground_state": {"method": "r²SCAN", "program": "dft", "energy_above_hull_meV_per_atom": 19, "magnetic_order": "ferrimagnetic"}, "notes_on_the_results": {"notes": ["With 2% less and more volume (steps of 0.02 in ln V), and the shape and atoms relaxed, in the same magnetic order, the pressure changes by +2.60 and −2.39 GPa, which is a bulk modulus of 125 GPa. Each 1% of volume changes a by 0.35%, b by 0.34% and c by 0.32%.", "The integral of the spin density's size, which is 0.22 μB per atom, changes by −8.60% when squeezed and by +8.39% when stretched, so d ln m/d ln V is 4.25. The net moment changes by −0.108 and +0.104 μB per formula unit.", "The remaining notes are on the crystal's structure and ground state.", "DFT often gives a metal weak moments that the real one lacks, so this one's may not be real."]}, "run_times": {"this_property": ["r²SCAN relaxation in a fixed cell, 6 runs (12 atoms, 540 k-points, spin-polarised): from 19 s (1 step) to 63 s (4 steps) on 16 vCPUs, summing to 3.9 min."]}}